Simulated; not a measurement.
{"formula": "Zr4Fe2In5", "space_group": "P2/m", "property": "Bader charges", "method": {"name": "r²SCAN, with Bader's analysis of the density", "program": "our DFT code", "known_error": "In our tests on over 100 crystals, our DFT code's and VASP's mean charges of an element differed by 0.01 e in the median, and by about 0.3 e at most, in perchlorates, where our DFT code's match a calculation with all the electrons."}, "notes": ["Sites are numbered by element in the order of the structure's list, and are given only where an element's atoms differ by 0.05 e or more.", "A Bader charge is not an oxidation state: in a salt it's usually smaller, and in an alloy it also counts how the atoms share the space.", "Our own script averages the atoms' charges, and gives any maximum of the density on a bond between two like atoms of a non-metal or metalloid to those atoms.", "Electrons between the atoms, as in an electride, count as an atom's unless the density has a maximum there.", "The remaining notes are on the crystal's structure and ground state.", "r²SCAN puts the magnetic metals Cr, Fe and Co too low in energy beside many of their compounds, so one that has been made can seem unstable, most of all where that element is among its competing phases.", "r²SCAN can give a metal moments that are too large, or that the real one lacks, and can choose the wrong order."], "structure": {"cell": {"a": 7.52, "b": 3.331, "c": 9.073, "beta": 95.14}, "sites": [["Zr", "2m", 0.2946, 0, 0.5626], ["Zr", "2m", 0.317, 0, 0.158], ["Fe", "2n", 0.4265, 0.5, 0.3691], ["In", "1b", 0, 0.5, 0], ["In", "2n", 0.0431, 0.5, 0.3325], ["In", "2n", 0.3439, 0.5, 0.8593]], "relaxed_in": "r²SCAN", "starting_structure": "a calculated one, made by putting other elements into a structure from the Materials Project or the Crystallography Open Database and relaxing it with the learned potential PET-OMat"}, "values": {"mean_charges_e": {"Zr": 1.27, "Fe": -1.18, "In": -0.54}, "charges_of_unlike_sites_e": {"Zr1": 1.3, "Zr2": 1.23, "In1": -0.47, "In2": -0.55, "In3": -0.57}, "mean_basin_volumes_Å3": {"Zr": 16.1, "Fe": 17.2, "In": 25.5}}, "ground_state": {"method": "r²SCAN", "program": "our DFT code", "energy_above_hull_meV_per_atom": 42, "magnetic_order": "ferromagnetic"}, "run_times": {"this_property": ["Our DFT code, r²SCAN single point with Bader charges (11 atoms, 512 k-points, spin-polarised): 84 s on 16 vCPUs (AMD EPYC)."]}}